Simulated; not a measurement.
{"film": "amorphous In–Ga–Zn oxide (In:Ga:Zn = 2:1:2)", "defect": "one H in an oxygen vacancy", "series": "Single H atoms in oxygen vacancies in amorphous In–Ga–Zn oxide (In:Ga:Zn = 2:1:2), from site to site", "method": "Plane-wave PAW DFT in our DFT code, at the one k-point (¼, ¼, ¼) and at the film's own fixed lattice. r²SCAN found the structures, with the middle of a smooth cutoff at 330 eV in the searches and then at 540 eV. HSE06, DD-PBE0 and HISS are single points at those structures, at 510 eV. DD-PBE0 has 1/ε∞ = 0.265 of exact exchange, by the film's calculated ε∞, and HISS is a double range-separated hybrid. An even number of electrons was relaxed without spin, and then tested for a lower magnetic state in r²SCAN, but in the hybrids only at saddles with a narrow gap. \"HSE06, relaxed\" is no single point, but has each structure converged again in HSE06. At each charge DFT relaxed starting structures about the site, and for a full shell that stayed there a learned potential proposed more. The lowest form at the site was taken, which needn't be the lowest in the cell. Where hops were searched, it then settled, step by step, into any lower minimum that it reaches with its electrons kept, either over less than 0.2 eV or, if that minimum is no hop away, by a way no higher than its lowest hop. Values are for the settled form unless they say otherwise. Only forms with the H on metal were searched, and a hydroxyl beside trapped electrons may lie lower. Further electrons count as the defect's if a metal within 4.2 Å of the H has a good share of them, so their trap may be a new bond beside it. Some starts at −1 moved metals or an O by 1 to 3 Å to make room for one, and how fast such a form arises is unknown. The learned potential followed up only the first round of those starts, and only where that gave a new or lower form. A formation energy has the Fermi level at the conduction edge, counts O from ½O₂ and H from ½H₂ at rest, and has Kumagai and Oba's correction for a charge's images. A level (q/q′) is the Fermi level at which those charges tie. Levels are counted from the same method's conduction edge in the perfect cell, with its atoms at rest, so a negative one is in the gap and a positive one in the band. That edge is at Γ, from a 2×2×2 mesh. Electrons that spread over more than a quarter of the atoms are the band's, and give no value. Atoms' shares and charges, lengths and harmonic wavenumbers are r²SCAN's. A free energy adds the ideal gas and three modes for each atom that comes or goes, and no other change in the film's vibrations or edges. To see whether the glass itself had relaxed, each full shell's form was undone, with any missing O put back in the best of up to 25 holes. A form one hop away wasn't, and may include such a gain. It's the end of one of the lowest few hops, and others may end lower. In, Ga and Zn count as bonded to O within 2.65, 2.35 and 2.5 Å, and to H within 2.45, 2.2 and 2.25. A bond to O is broken or made if it passes that by 0.15 Å on both sides. Coordinates are in Å from the O, the vacant site, the H or the middle of two H.", "film's_making": "The film is modelled by 7 cubic, periodic and stoichiometric cells of 161 atoms, with no surface and no hydrogen of their own. A learned potential cooled each from a melt, at 10 K/ps from 1,900 to 700 K, at no pressure. 1 more of this film's cells was dropped for beginning to crystallise. r²SCAN relaxed the cells to zero pressure, though a cube keeps a shear stress of about 1 GPa, and aged them: it put a vacancy (neutral, and +2) or a proton at each O, or a hydride beside each metal atom, relaxed, undid that and relaxed again, and kept any form that was over 0.04 eV lower with no O–O or metal–metal bond. A wider search can still find lower ones. A sputtered or ALD film isn't made so, and its structure may differ.", "known_errors": "At 34 sites r²SCAN's search was repeated with twice the effort and another seed. Of their 60 forms, 49 kept their energy within 0.05 eV. Seven came out lower, by up to 0.4 eV (about 30% of r²SCAN's gap), and four higher, by up to 0.75. Forms in five compositions were relaxed again in cells eight times as large, in r²SCAN at the lower cutoff and with no new search. Some bare vacancies then gave their electrons to the band, and fell by 0.4 to 1.5 eV (30% of r²SCAN's gap or more), so the small cell can hold forms that a film wouldn't. They were all three neutral ones whose filled level lay within 0.3 eV of the conduction edge, three of 13 from there to 0.7, and seven of nine at +1 within 0.6, but none of 13 deeper forms. With electrons kept at the defect, 39 levels moved by 0.05 eV (root mean square; 4% of that gap), and 81 formation energies by 0.06, but 20 others, in which more than five atoms move over 0.5 Å, by 0.18 (15%). At the same structures, 16 r²SCAN levels differed in VASP by 0.04 eV, and 40 formation energies by 0.07 (root mean squares; 3 and 5% of the gap). From each method's conduction edge, 29 levels lay on average 0.57 eV higher in r²SCAN than in the RPA with G₀W₀'s edge, and 0.40 higher in HSE06 (19 and 14% of G₀W₀'s gap). DD-PBE0's and HISS's differed from the RPA's by 2 and 5% of it (root mean squares), though their gaps are 17% wider. Those tests were made before starts that rearrange the film were added at −1. With about twice the starts, that form's energy then stayed within 0.05 eV at 11 of 16 sites, fell at two, by up to 0.7 eV (about half of r²SCAN's gap), and rose at three, by up to 0.5. In cells eight times as large, 20 forms with two electrons trapped beside one H were relaxed again too. Five of the nine whose filled level lay over r²SCAN's conduction edge or within 0.3 eV of it gave them to the band, but none of 11 deeper ones. With their electrons kept, their levels moved by 0.05 eV (root mean square; 3% of r²SCAN's gap). ", "lab_check": "We found no measured thermodynamic level or formation energy of this defect in an amorphous film, so those and their trends with composition are unchecked. In crystalline ZnO, r²SCAN makes H on an O site a shallow donor, as is observed. Five of hydrogen's harmonic wavenumbers in crystalline ZnO and In₂O₃ were 5.3% from measured ones in r²SCAN (root mean square, with the stretches' anharmonicity taken out), which just misses our bar of 5%. This defect's two were 8% low and 5% high. HSE06's gap of amorphous InGaZnO₄ is 21% under measured ones, and DD-PBE0's and HISS's are 8 to 9% over.", "cell": {"atoms": "In28 Ga14 Zn28 O91", "side_Å": 12.72, "film's_density_g/cm³": 6.03}, "site": "cell 4, site 157 (InGa2), an O that was chosen at random, apart from its cell's others, but its defect then led to a lower form of the cell, in which it needn't be a typical one", "that_O_in_the_perfect_film": {"its_metals_(and_how_many_O_each_has)": "Ga at 1.78 Å (4 O), Ga at 1.92 Å (5 O), In at 2.19 Å (6 O)", "Bader_charge_e": -1.32, "electron's_potential_energy_over_the_mean_at_O_eV": 0.38, "atoms_within_3.5_Å_xyz": "O 0.00 0.00 0.00; Ga 0.60 -0.21 1.67; Ga 0.53 1.24 -1.37; In -1.82 -0.94 -0.78; O -0.88 0.40 -2.31; O 0.48 2.75 -0.10; O 2.25 0.59 -1.66; O -1.30 -2.57 0.49; O -0.86 -0.74 2.73; O 1.55 -1.78 1.95; O 1.16 1.31 2.57; O -3.10 0.04 0.74; Zn 2.51 -1.31 -1.77; Ga 0.21 2.80 1.93; Zn -2.74 2.05 0.38; O -1.22 -2.38 -2.23; O -1.60 2.49 1.85"}, "cell's_gap_eV": {"r²SCAN": 1.27, "HSE06": 2.36, "DD-PBE0": 3.2, "HISS": 3.3, "HSE06, relaxed": 2.42}, "calculated_static_permittivity_in_the_correction": 13.2, "charges": [{"charge": "+1", "starting_structures": "28", "hydrogen_is": "H on metal", "hydrogen": [{"nearest_O_Å": 2.492, "its_metals": "Ga at 1.54 Å (3 O)", "Bader_charge_e": -0.4}], "from_the_chosen_site_Å": 0.99, "film's_change": {"furthest_move": "Zn by 1.70 Å", "move_over_0.5_Å": "6 Zn, 1 Ga, 13 O and 2 In", "bonds_broken": "1 In–O, 2 Ga–O and 7 Zn–O", "bonds_made": "5 In–O, 1 Ga–O and 8 Zn–O"}, "atoms_within_3.5_Å_xyz": "H 0.00 0.00 0.00; Ga 0.74 0.08 1.36; Ga -0.19 1.12 -1.89; O -0.47 2.39 -0.53; O 1.43 0.29 -2.07; O 0.92 -1.77 1.74; O -1.61 -0.04 -2.21; O 0.23 1.33 2.61; O 2.56 0.73 1.31; O -1.66 -0.86 2.36; Zn 1.85 -1.60 -2.11; Ga -0.74 2.68 1.68; Zn -0.95 -2.59 1.81; In 3.13 0.94 -0.82; O 3.14 -1.36 -0.50; O -1.95 -2.86 0.17", "H's_wavenumbers_cm⁻¹": [1991, 736, 588], "formation_energy_eV": {"r²SCAN": 2.27, "HSE06": 2.51, "DD-PBE0": 2.92, "HISS": 3.5, "HSE06, relaxed": 2.53}, "of_which_the_images'_correction_in_r²SCAN_eV": 0.13, "to_add_for_a_free_energy_eV": {"note": "Those two gases can't be in equilibrium together. In H₂, water sets a far lower potential for O, which wasn't calculated."}}, {"charge": "0", "starting_structures": "8, of which 6 gave electrons to the conduction band", "hydrogen_is": "H on metal", "hydrogen": [{"nearest_O_Å": 2.347, "its_metals": "Ga at 1.56 Å (2 O)", "Bader_charge_e": -0.37}], "trapped_electrons": {"of_the_highest_filled_level": "Ga with 2 O has 21% (and gains 0.62 e), Ga with 4 O has 19% (and gains 0.36 e)", "closest_of_those_metals": "Ga–Ga at 2.66 Å, against 3.04 in the perfect film"}, "from_the_chosen_site_Å": 0.38, "film's_change": {"furthest_move": "O by 1.47 Å", "move_over_0.5_Å": "9 O, 4 Zn, 1 Ga and 1 In", "bonds_broken": "1 In–O, 2 Ga–O and 5 Zn–O", "bonds_made": "3 In–O, 1 Ga–O and 7 Zn–O"}, "trapped_electrons'_Kohn–Sham_level_eV": {"r²SCAN": -0.67, "HSE06": -1.35, "DD-PBE0": -2.15, "HISS": -2.07, "HSE06, relaxed": -0.91}, "formation_energy_eV": {"r²SCAN": 5.07, "HSE06": 4.95, "DD-PBE0": 4.98, "HISS": 5.36, "HSE06, relaxed": 4.8}}, {"charge": "−1", "starting_structures": "93, of which 66 gave electrons to the conduction band, 4 trapped their charge elsewhere in the film and 6 went to another place or bonding", "hydrogen_is": "H on metal", "hydrogen": [{"nearest_O_Å": 2.466, "its_metals": "Ga at 1.60 Å (2 O), In at 2.40 Å (6 O)", "Bader_charge_e": -0.46}], "trapped_electrons": {"of_the_highest_filled_level": "Ga with 3 O has 18% (and gains 0.65 e), Ga with 2 O has 17% (and gains 0.78 e)", "closest_of_those_metals": "Ga–Ga at 2.38 Å, against 3.04 in the perfect film"}, "from_the_chosen_site_Å": 0.68, "film's_change": {"furthest_move": "O by 1.80 Å", "move_over_0.5_Å": "11 O, 5 Zn, 1 Ga and 1 In", "bonds_broken": "1 In–O, 3 Ga–O and 7 Zn–O", "bonds_made": "4 In–O, 1 Ga–O and 7 Zn–O"}, "atoms_within_3.5_Å_xyz": "H 0.00 0.00 0.00; Ga 0.33 0.36 1.52; In -2.22 -0.46 -0.80; O -1.46 -1.91 0.53; O -1.09 0.98 -1.99; Ga 0.41 1.98 -1.68; O 1.38 -1.11 2.07; O 2.09 1.27 -1.65; O -1.07 -0.13 2.77; Zn 2.43 -0.61 -1.76; O -1.39 -1.80 -2.21; Ga 0.24 2.73 1.67; O 0.31 3.22 -0.25; Zn -0.31 -2.43 2.14; In -0.17 -3.07 -1.18; O 1.64 -2.31 -1.85; O -3.23 0.72 0.83", "H's_wavenumbers_cm⁻¹": [1749, 771, 587], "trapped_electrons'_Kohn–Sham_level_eV": {"r²SCAN": -0.69, "HSE06": -1.4, "DD-PBE0": -2.19, "HISS": -2.06, "HSE06, relaxed": -1.41}, "formation_energy_eV": {"r²SCAN": 4.7, "HSE06": 4.28, "DD-PBE0": 3.93, "HISS": 4.17, "HSE06, relaxed": 4.24}, "of_which_the_images'_correction_in_r²SCAN_eV": 0.04, "to_add_for_a_free_energy_eV": {"note": "Those two gases can't be in equilibrium together. In H₂, water sets a far lower potential for O, which wasn't calculated."}}], "level_(+1/−1)_from_the_conduction_edge_eV": {"r²SCAN": 1.21, "HSE06": 0.88, "DD-PBE0": 0.5, "HISS": 0.34, "HSE06, relaxed": 0.85}, "stable_charge_at_the_conduction_edge,_before_any_hop": {"r²SCAN": "+1", "HSE06": "+1", "DD-PBE0": "+1", "HISS": "+1", "HSE06, relaxed": "+1"}, "those_methods_agree_on_it": true, "notes": ["Adding this defect and undoing it lowered the cell by 0.12 eV in r²SCAN, so the search began again from the lower cell, in which the chosen O may have moved, and all values are counted from that.", "At charge −1, the film doesn't go back once the defect is undone, but in r²SCAN stays 0.20 eV over where it began."], "note_on_the_runs": "A run of rough relaxations has up to four, with the time of all and the steps of the longest.", "run_times": ["rough r²SCAN relaxations of a search, in our DFT code, 39 runs (161 atoms): 46 to 723 s each on 8 vCPUs (AMD EPYC, Intel Xeon).", "relaxations with a learned potential, and not DFT, 2 runs (161 atoms): 6 to 7 s each on one shared H100.", "rough r²SCAN relaxations of a search, in our DFT code, 56 runs (161 atoms): 133 to 4,317 s each on 4 vCPUs (AMD EPYC, AMD EPYC 9755, Intel Xeon).", "r²SCAN relaxation and single point, in our DFT code, 6 runs (161 atoms): 176 to 657 s each on 8 vCPUs (AMD EPYC, AMD EPYC 9755).", "single points in HSE06, DD-PBE0, HISS, with the search for lower states, in our DFT code, 2 runs (161 atoms): 36 to 39 s each on one H200.", "HSE06 relaxation and single point, in our DFT code, 2 runs (161 atoms): 19 to 26 s each on one H200.", "r²SCAN force constants by finite differences, in our DFT code, 3 runs (161 atoms): 145 to 303 s each on 8 vCPUs (AMD EPYC, AMD EPYC 9755).", "single points in HSE06, DD-PBE0, HISS, with the search for lower states, in our DFT code, 2 runs (161 atoms): 41 to 153 s each on one H100.", "HSE06 relaxation and single point, in our DFT code, 2 runs (161 atoms): 50 to 62 s each on one H100.", "the molecule O₂ in each method, in our DFT code (2 atoms): 48 s on one H200.", "the molecule H₂ in each method, in our DFT code (2 atoms): 104 s on one H200.", "single points in r²SCAN, HSE06, DD-PBE0, HISS, with the search for lower states, in our DFT code (161 atoms): 107 s on one H200.", "single points in HSE06, with the search for lower states, in our DFT code (161 atoms): 32 s on one H200.", "r²SCAN relaxation and single point, in our DFT code (161 atoms): 18 s on one H200."]}